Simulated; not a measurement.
{"formula": "La2Ni3PtGe4", "space_group": "P-4m2", "property": "magnetic ground state among collinear orders", "method": {"name": "r²SCAN", "program": "dft", "known_error": "On metals of V to Ni other than oxides and halides in our tests, it told rightly whether a magnet has a net moment or is an antiferromagnet in 82 of 96, made strong magnets' net moments 14% too large on average, and gave moments to 13 of 22 that have no magnetic order. Its competing phases and elements may have used any of our builds. Put on one zero, their energies agreed within 0.13 meV per atom in nine of ten, but about one magnetic run in fifty ended in another state."}, "notes": ["The moments are spins alone, and a site's is that within a sphere whose radius is about 0.4 of its atom's shortest bond.", "A label such as Ni1 counts that element's sites, in the structure's order.", "The values with spin–orbit coupling rest on a further run, with no atom moved and the spins started along c. All the others leave it out.", "Moments that are too large can reverse the polarisation's sign, as they do in iron.", "In our tests r²SCAN made most magnetic metals' net moments too large, a few by over half. A weak moment can be several times too large, and even a large one may not be real."], "caution": "Some of these results are doubtful; see the notes after them.", "values": {"magnetic_order": "ferromagnetic", "kind_of_order_is_decided_in_this_method": false, "net_moment_μB_per_formula_unit": 0.9, "magnetisation_T": 0.059, "site_moments_μB": {"Ni1": 0.65, "Pt": 0.16}, "spin_polarisation_at_fermi_level_percent": -12, "with_spin_orbit": {"sizes_of_spin_moments_μB": {"Ni": {"from": 0.01, "to": 0.6}}, "net_spin_moment_μB_per_formula_unit": 0.79}, "without_it_on_the_same_k_points": {"sizes_of_spin_moments_μB": {"Ni": {"from": 0.01, "to": 0.6}}, "net_spin_moment_μB_per_formula_unit": 0.79}, "list_of_orders": [{"order": "spins opposed in none of the Ni1–Ni1 pairs at 4.21 Å and all at 9.95 Å", "energy_meV_per_magnetic_atom": -2.4}, {"order": "parallel spins", "energy_meV_per_magnetic_atom": 0}, {"order": "spins opposed in none of the Ni1–Ni1 pairs at 4.21 Å and half at 9.95 Å", "energy_meV_per_magnetic_atom": 1.2}, {"order": "spins opposed in 1/4 of the Ni1–Ni1 pairs at 4.21 Å and all at 9.95 Å (0.5 μB on Ni)", "energy_meV_per_magnetic_atom": 5.0}, {"order": "spins opposed in all of the Ni1–Ni1 pairs at 4.21 Å and all at 9.95 Å", "energy_meV_per_magnetic_atom": 14.9}]}, "structure": {"cell": {"a": 4.205, "c": 9.949}, "sites": [["La", "2g", 0, 0.5, 0.2564], ["Ni", "1a", 0, 0, 0], ["Ni", "2g", 0, 0.5, 0.6182], ["Pt", "1b", 0.5, 0.5, 0], ["Ge", "1c", 0.5, 0.5, 0.5], ["Ge", "1d", 0, 0, 0.5], ["Ge", "2g", 0, 0.5, 0.8607]], "relaxed_in": "r²SCAN", "starting_structure": "a calculated one from the Alexandria database"}, "ground_state": {"method": "r²SCAN", "program": "dft", "energy_above_hull_meV_per_atom": 3}, "notes_on_the_results": {"notes": ["By their coarse meshes of k-points, the list's energies can be several meV off.", "The polarisation is averaged over about 0.1 eV, and is negative since it favours the minority spin.", "The magnetic order is undecided, since the lowest states are too close to rank with confidence. One of them has opposed spins and no net moment, and the values are for another.", "This is the lowest state found from nine collinear starts. The list's distances and energies, per magnetic atom, are from rougher runs with fewer k-points, on the structure relaxed from parallel spins. With the full k-points, and relaxed only where that promised a gain, the best other state lies 1.2 meV per magnetic atom higher. The list leaves out further states, from +21 up. The atoms that count as magnetic here are 1/3 of the Ni."]}}